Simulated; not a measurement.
{"formula": "CsRbSiSe2S", "space_group": "C2/m", "property": "effective masses", "method": {"name": "r²SCAN+rVV10 without spin–orbit coupling or phonons, as the bare bands' conductivity masses, averaged over each edge's carriers at 300 K", "program": "The DFT code and BoltzTraP2 26.3.1", "known_error": "We have no test on bands as narrow as its holes', whose masses depend strongly on the functional, and whose real carriers often hop as small polarons, while in our tests the electrons' masses of 12 semiconductors were 8% off HSE06's."}, "notes": ["A carrier's mass is the harmonic mean over directions.", "The distance to the next band is the least at one k-point, among the states within 0.1 eV of the edge.", "Coordinates of k are in the reciprocal axes of the conventional cell.", "The remaining notes are on the crystal's structure and ground state.", "The gap in r²SCAN+rVV10 is typically 20 to 30% too narrow, by our tests."], "values": {"electron_mass_mₑ": 1.2, "electron_masses_by_direction_mₑ": {"at 20° from the normal to the bc plane": 0.74, "along b": 1.2, "at 20° from c": 3.9}, "electron_density_of_states_mass_mₑ": 1.5, "effective_density_of_conduction_states_at_300_K_per_cm3": 4.5e+19, "conduction_bottom_at": "zone-boundary point k = (1, 0, −0.5)", "distance_to_the_next_conduction_band_eV": 0.55, "hole_mass_mₑ": 3.6, "hole_masses_by_direction_mₑ": {"along b": 3.0, "normal to the bc plane": 3.4, "along c": 5.1}, "hole_density_of_states_mass_mₑ": 5.1, "effective_density_of_valence_states_at_300_K_per_cm3": 2.9e+20, "valence_top_at": "Γ", "distance_to_the_next_valence_band_eV": 0.0}, "structure": {"cell": {"a": 13.957, "b": 7.126, "c": 10.135, "beta": 127.42}, "sites": [["Cs", "4i", 0.2093, 0, 0.8199], ["Rb", "4i", 0.4203, 0, 0.6477], ["Si", "4i", 0.1131, 0, 0.1762], ["Se", "4i", 0.1101, 0, 0.3921], ["Se", "4i", 0.2952, 0, 0.2373], ["S", "4g", 0, 0.2273, 0]], "relaxed_in": "r²SCAN+rVV10", "starting_structure": "a calculated one from the Open Quantum Materials Database"}, "ground_state": {"method": "r²SCAN+rVV10", "program": "dft", "energy_above_hull_meV_per_atom": 0, "magnetic_order": "none"}, "run_times": {"this_property": ["r²SCAN+rVV10 single point with band energies, 5 runs (12 atoms, 30 k-points): from 8 s (bands at 46 k-points) to 28 s (bands at 257 k-points) on 16 vCPUs, summing to 99 s.", "BoltzTraP2, band interpolation and Boltzmann transport (12 atoms, 7 bands, 556 irreducible k-points): 6 s on 4 vCPUs (Intel Xeon).", "Together these used 27 vCPU-minutes."]}}